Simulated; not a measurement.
{"formula": "Sc6Ni16Si7", "space_group": "Fm-3m", "property": "relaxed structure and formation energy", "method": {"name": "r²SCAN", "program": "dft", "known_error": "On alloys and other crystals with few anions or none in our tests, it missed measured formation enthalpies by 0.05 eV per atom and volumes by 1.5% on average. Its competing phases and elements may have used one too. Put on one zero, their energies agreed within 0.13 meV per atom in nine of ten, but about one magnetic run in fifty ended in another state."}, "notes": ["A learned potential took the relaxation's first steps, and DFT finished it. No distortion of lower symmetry was looked for, except any that an order of spins or orbitals brings, so the crystal may be unstable against one.", "The hull is built from a list of measured and predicted phases of these elements, in the same method. Most of those were relaxed by a learned potential and then loosely by DFT, which in a few left the potential's cell as it was.", "In our tests the cohesive energies of 22 transition metals missed by 0.4 eV per atom on average, and a compound carries its elements' errors in proportion.", "The states at the Fermi level are averaged over about 0.1 eV.", "A label such as Ni1 counts that element's sites, in the structure's order.", "The formation energy is relative to hcp Sc (ferromagnetic in r²SCAN, unlike the real metal; the moments lower it by about 40 meV per atom), ferromagnetic fcc Ni and diamond Si.", "Our list of phases has no other structure of this formula, so none was compared."], "caution": "Some of these results are doubtful; see the notes after them.", "structure": {"cell": {"a": 11.354}, "sites": [["Sc", "24e", 0.2883, 0, 0], ["Ni", "32f", 0.1195, 0.1195, 0.1195], ["Ni", "32f", 0.3309, 0.3309, 0.3309], ["Si", "4a", 0, 0, 0], ["Si", "24d", 0, 0.25, 0.25]], "relaxed_in": "r²SCAN", "before_relaxation": {"source": "a calculated one from the Materials Project", "space_group": "Fm-3m", "cell": {"a": 11.351}, "sites": [["Sc", "24e", 0.2915, 0, 0], ["Ni", "32f", 0.1195, 0.1195, 0.1195], ["Ni", "32f", 0.3305, 0.3305, 0.3305], ["Si", "4a", 0, 0, 0], ["Si", "24d", 0, 0.25, 0.25]]}}, "values": {"formation_energy_eV_per_atom": -0.767, "energy_above_hull_meV_per_atom": 0, "cohesive_energy_eV_per_atom": 5.29, "band_gap_eV": 0.0, "states_at_fermi_level_per_eV_per_atom": 0.66, "unenhanced_sommerfeld_coefficient_mJ_per_K2_per_mol_of_atoms": 1.55, "density_g_per_cm3": 6.38, "volume_Å3_per_atom": 12.62, "magnetic_order": "ferromagnetic", "kind_of_order_is_decided_in_this_method": false, "net_moment_μB_per_formula_unit": 1.01, "dimensions_of_bonding": 3, "is_polar": false, "nearest_neighbours_Å": {"Ni–Si": 2.32, "Sc–Ni": 2.71}, "neighbours": {"Sc": "8 Ni (4 at 2.71 and 4 at 2.76 Å), 4 Si at 2.87 Å and 4 Sc at 3.40 Å [1 more Si at 3.27 Å]", "Ni1": "4 Si (1 at 2.35 and 3 at 2.50 Å), 6 Ni (3 at 2.53 and 3 at 2.71 Å) and 3 Sc at 2.71 Å", "Ni2": "3 Si at 2.32 Å, 6 Ni (3 at 2.53 and 3 at 2.60 Å) and 3 Sc at 2.76 Å [icosahedron]", "Si1": "8 Ni at 2.35 Å [cube]", "Si2": "8 Ni (4 at 2.32 and 4 at 2.50 Å) and 4 Sc at 2.87 Å [icosahedron]"}, "lowest_mixture_of_other_formulas": [{"formula": "Sc3Ni6Si2", "space_group": "Im-3m", "share_of_atoms": 0.405, "formation_energy_eV_per_atom": -0.703, "structure_is_by_analogy": true}, {"formula": "Sc6Ni18Si11", "space_group": "Immm", "share_of_atoms": 0.402, "formation_energy_eV_per_atom": -0.768, "structure_is_from": "the Materials Project"}, {"formula": "Sc2Ni9Si3", "space_group": "C2/c", "share_of_atoms": 0.193, "formation_energy_eV_per_atom": -0.633, "structure_is_from": "Alexandria"}], "energy_above_that_mixture_meV_per_atom": -51}, "measured": ["Measurements find no magnetic order, down to 5 K, from the magnetic susceptibility, on a polycrystal (Holman et al., arXiv:0708.0179, 2007)."], "notes_on_the_results": {"notes": ["The relaxed crystal is itself among the listed phases, one from the Materials Project, and the Materials Project or the COD lists a sample in its space group.", "The magnetic order is undecided, since the lowest states are too close to rank with confidence. DFT often gives a metal weak moments that the real one lacks, so this one's may not be real."]}, "run_times": {"relaxation_and_ground_state": ["The learned potential PET-OMat, first guess at the structure, which DFT may not use (29 atoms): 16 s on 4 vCPUs (Intel Xeon).", "r²SCAN single point, 4 runs (29 atoms): from 18 s (5×5×5 k-mesh, light settings) to 33 s (6×6×6 k-mesh) on 4 vCPUs (AMD EPYC), summing to 1.8 min.", "r²SCAN single point, 9 runs (spin-polarised): from 14 s (29 atoms, 5×5×5 k-mesh, light settings) to 2.1 min (58 atoms, 64 k-points, light settings) on 16 vCPUs (AMD EPYC), summing to 7.6 min.", "r²SCAN relaxation, 3 runs (29 atoms): from 17 s (5×5×5 k-mesh, 6 steps) to 48 s (5×5×5 k-mesh, spin-polarised, 7 steps) on 16 vCPUs (AMD EPYC), summing to 89 s.", "r²SCAN single point with band energies (29 atoms, 6×6×6 k-mesh, bands at 29 k-points, spin-polarised): 43 s on 16 vCPUs (AMD EPYC).", "Together these used 2.8 vCPU-hours."]}}